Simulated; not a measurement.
{"material": "amorphous SiO₂/largely crystalline HfO₂ with an oxide layer of 75% Ac and 25% Pm", "family": "dipole layers between amorphous silica and largely crystalline hafnia", "design": {"dopant": "Ac", "codopant": "Pm", "share": 25}, "added_cations_1e14_per_cm2": {"Ac": 5.44, "Pm": 1.81}, "method": "Learned potentials made this structure. NEP89 quenched the two films, and PET-MAD relaxed them, and then, with every mass set to 25 u, melted the middle of the stack at 5000 K, held it at 3200 K for 4.5 ps, cooled it to 1400 K in 9 ps and then to 100 K, and relaxed it. r²SCAN in our DFT code at 500 eV (PAW, Γ point, dipole correction) then relaxed it for up to 12 steps, towards 0.12 eV/Å. Atoms tagged 0 stayed where the potentials put them, and those tagged 2 moved as one body. The undoped stacks' and crystalline oxides' values were calculated beforehand in our DFT code, with the same PAW files. A threshold shift is the vacuum step of a blank, which is the same stack with a layer of HfO₂, less this stack's. The learned potential is poor for open 4f shells, so it melted La in place of Pm, and only the DFT relaxation tells the two apart. There Pm is trivalent, with its 4f electrons held in the core, so their levels are left out of the gap.", "check_against_measurements": "This method missed its check: for six elements, differences between mean shifts were 0.32 V off, where 0.25 was allowed and predicting no change gives 0.44. That supports a large change's direction, and not its size. The other quantities are unchecked. No measured shift was compared for Ac. No measured shift was compared for Pm.", "limits": "There is no silicon channel, gate metal or fixed charge, and the layer was put at the interface by hand. The potentials have no explicit long-range electrostatics. PET-MAD's energies favour large dipoles more than r²SCAN's do, so it probably exaggerates differences between layers. The slab's free faces can set its gap. The melt's height is fixed by an assumed volume for each oxide, which the added thickness mostly repeats.", "note": "This is one small glass. Its step scatters from glass to glass by 0.6 to 1.2 V, depending on the layer, so only the mean of many is a prediction. A state's shares are as our DFT code divides it among the atoms, and another division would give other shares.", "caution": "Some of these results are doubtful; see the notes after them.", "zero_of_the_shifts": "The blank only adds HfO₂ to HfO₂, which should shift nothing, yet its vacuum step lies 0.26 ± 0.05 V from that of the stack with no layer, for an unknown cause. So the zero of these shifts is unsure by about that much, and those from the blank were mostly more negative than the measured ones.", "threshold_shift_of_all_cells_V": {"mean": -0.536, "standard_error": 0.059, "cells": 127, "mean_from_the_stack_with_no_layer": -0.267}, "r2SCAN": {"vacuum_step_hafnia_less_silica_eV": -1.918, "slab_gap_eV": 3.803, "highest_filled_state_shares": {"Si": 0.03, "O": 0.89, "Hf": 0.0, "Pm": 0.0, "Ac": 0.08}, "lowest_empty_state_shares": {"Si": 0.0, "O": 0.4, "Hf": 0.6, "Pm": 0.0, "Ac": 0.0}, "threshold_shift_V": 0.134, "largest_force_left_eV_per_angstrom": 0.409, "dopants": {"Ac": {"effective_coordination_number": 5.09, "oxygen_bond_angstrom": 2.504, "share_of_its_oxygens_on_Si": 0.54, "share_of_its_oxygens_on_Hf": 0.42}, "Pm": {"effective_coordination_number": 5.21, "oxygen_bond_angstrom": 2.36, "share_of_its_oxygens_on_Si": 0.36, "share_of_its_oxygens_on_Hf": 0.64}}, "Si_O_Si_bridges": 42, "oxygens_on_one_Si": 12, "O_O_bonds": 0}, "structure_from_the_learned_potentials": {"cell_angstrom": [10.5, 10.5, 30.0], "elements": "Si Si Si O O Si O Si O O O O O Si O Si O Si O O O Si O O Si O O O O O Si Si Si O Si Si O Si O O O O Si O Si O O O O O Si Si O O O Si Si O O O Si O O Si O O O O O O O O O O Hf O Hf Hf Hf O O Hf O O O O O O Hf Hf O Hf Hf O O Hf Hf O O Hf Hf Hf O O O Hf O Hf O Hf Hf O O O O O Hf O O Hf O O O O O O O O O O Hf O O O O O Hf O O Hf O O O Hf Pm O O Ac O Ac O O O O Ac O O O Ac Ac Pm O O Ac", "tags": "01111111100001010101110111110010001100111110011111000000000100001001011121112222112112211221212212122121211122121112112211112121121122212122222111111111111111111111", "positions_angstrom": [[6.223, 4.49, 6.719], [5.624, 6.617, 12.723], [6.097, 4.083, 9.834], [3.28, 4.431, 14.358], [8.512, 7.782, 12.997], [1.075, 5.773, 10.98], [0.938, 5.049, 9.55], [9.246, 7.468, 11.62], [10.163, 6.107, 11.759], [4.187, 0.811, 6.068], [7.568, 8.087, 6.17], [6.368, 3.982, 8.247], [7.666, 4.291, 5.971], [3.298, 0.247, 11.846], [9.73, 7.758, 7.651], [1.792, 7.63, 15.187], [4.166, 2.169, 8.262], [4.426, 8.997, 14.157], [9.373, 4.705, 7.905], [5.228, 7.575, 14.013], [2.918, 1.472, 12.822], [3.545, 3.824, 15.913], [4.89, 8.663, 6.523], [4.595, 2.602, 15.649], [8.584, 2.442, 10.726], [5.965, 7.638, 11.481], [8.271, 7.2, 10.37], [7.021, 10.355, 11.008], [3.679, 10.112, 8.362], [10.27, 10.38, 7.379], [7.47, 0.127, 9.498], [9.988, 9.17, 8.392], [6.169, 7.696, 6.979], [6.127, 0.39, 8.544], [6.689, 7.168, 10.056], [2.85, 5.523, 13.217], [9.416, 6.224, 5.622], [9.2, 7.764, 6.116], [9.843, 3.365, 10.317], [1.871, 4.852, 12.095], [3.105, 8.768, 15.156], [10.259, 8.708, 11.299], [1.226, 8.722, 10.576], [8.571, 9.499, 9.07], [10.389, 3.931, 8.918], [1.68, 6.573, 16.361], [8.335, 1.507, 9.444], [6.156, 5.672, 10.043], [1.834, 7.216, 10.772], [5.515, 9.925, 14.888], [9.216, 4.729, 6.275], [3.746, 9.859, 6.742], [6.428, 7.874, 8.602], [5.076, 3.48, 6.113], [2.205, 9.547, 6.201], [0.645, 10.102, 6.045], [0.906, 2.618, 6.376], [0.977, 9.071, 9.013], [0.717, 1.18, 5.574], [4.231, 5.802, 12.419], [3.995, 2.358, 6.642], [5.842, 6.102, 6.681], [2.51, 2.918, 6.25], [4.596, 0.791, 9.025], [4.277, 0.754, 10.633], [0.59, 2.769, 7.996], [10.373, 3.712, 5.699], [2.031, 9.934, 11.25], [10.183, 8.895, 5.35], [0.397, 8.405, 15.012], [4.093, 9.604, 12.713], [2.145, 6.836, 13.784], [9.789, 4.777, 22.828], [9.736, 8.917, 18.568], [7.834, 5.001, 18.953], [8.308, 3.404, 20.173], [1.04, 0.642, 23.12], [6.289, 8.55, 24.217], [2.785, 3.304, 24.22], [6.289, 10.024, 22.828], [6.861, 1.934, 14.064], [9.841, 2.189, 20.577], [6.288, 2.052, 22.635], [1.052, 0.87, 20.965], [6.277, 9.074, 19.06], [4.537, 2.007, 24.593], [1.039, 2.012, 24.593], [3.314, 3.828, 19.511], [6.478, 2.32, 20.533], [9.789, 3.306, 24.22], [2.79, 10.027, 22.834], [9.797, 7.338, 20.445], [6.286, 3.302, 24.219], [7.873, 4.237, 17.121], [1.039, 7.26, 24.593], [9.792, 8.554, 24.222], [4.518, 10.245, 19.395], [2.789, 2.054, 22.634], [4.725, 10.315, 17.384], [4.539, 0.64, 23.119], [4.536, 5.888, 23.113], [8.1, 10.164, 19.251], [6.292, 7.3, 22.631], [4.646, 6.157, 20.913], [8.035, 2.007, 24.591], [9.691, 9.456, 16.333], [6.324, 6.471, 18.725], [2.596, 2.307, 20.481], [8.04, 7.257, 24.586], [1.038, 5.893, 23.117], [6.322, 7.596, 20.565], [1.035, 4.454, 24.646], [9.605, 6.013, 18.86], [0.844, 3.329, 20.055], [4.558, 8.742, 20.834], [4.537, 4.448, 24.641], [0.97, 10.126, 19.148], [1.042, 6.216, 20.956], [9.795, 2.056, 22.636], [2.79, 8.552, 24.22], [0.87, 8.676, 20.583], [8.034, 0.923, 21.005], [7.868, 10.274, 17.125], [9.754, 0.959, 19.02], [8.037, 4.45, 24.642], [7.945, 6.134, 20.926], [9.791, 10.027, 22.833], [8.155, 8.662, 20.657], [9.935, 3.984, 14.567], [6.288, 4.774, 22.828], [2.708, 7.636, 20.54], [0.962, 10.247, 17.072], [4.54, 7.255, 24.586], [2.788, 7.304, 22.633], [9.8, 7.306, 22.634], [4.548, 1.264, 20.869], [8.038, 5.889, 23.115], [2.939, 6.512, 18.912], [2.786, 4.776, 22.831], [8.039, 0.638, 23.12], [4.541, 9.697, 24.644], [8.037, 9.699, 24.645], [1.041, 9.702, 24.65], [4.541, 5.274, 18.997], [6.226, 8.469, 16.806], [6.648, 5.49, 13.252], [2.7, 1.114, 18.872], [0.252, 2.168, 13.719], [4.822, 3.496, 10.559], [6.933, 2.069, 16.414], [7.276, 3.414, 10.846], [6.462, 1.141, 18.979], [9.011, 1.724, 12.109], [6.011, 3.923, 19.44], [7.646, 10.287, 13.222], [2.148, 3.149, 16.391], [8.308, 7.917, 15.971], [4.164, 4.874, 16.969], [8.715, 5.898, 14.642], [1.247, 4.998, 18.134], [2.972, 0.717, 16.43], [9.478, 0.428, 14.915], [2.806, 9.16, 19.096], [5.202, 3.059, 12.818]]}, "structure_after_r2SCAN": {"cell_angstrom": [10.5, 10.5, 30.0], "elements": "Si Si Si O O Si O Si O O O O O Si O Si O Si O O O Si O O Si O O O O O Si Si Si O Si Si O Si O O O O Si O Si O O O O O Si Si O O O Si Si O O O Si O O Si O O O O O O O O O O Hf O Hf Hf Hf O O Hf O O O O O O Hf Hf O Hf Hf O O Hf Hf O O Hf Hf Hf O O O Hf O Hf O Hf Hf O O O O O Hf O O Hf O O O O O O O O O O Hf O O O O O Hf O O Hf O O O Hf Pm O O Ac O Ac O O O O Ac O O O Ac Ac Pm O O Ac", "tags": "01111111100001010101110111110010001100111110011111000000000100001001011121112222112112211221212212122121211122121112112211112121121122212122222111111111111111111111", "positions_angstrom": [[6.223, 4.49, 6.719], [5.754, 6.63, 12.638], [6.102, 4.098, 9.823], [3.424, 4.662, 14.164], [8.527, 7.733, 12.866], [1.153, 5.797, 10.882], [0.99, 5.026, 9.484], [9.318, 7.43, 11.53], [10.25, 6.091, 11.683], [4.187, 0.811, 6.068], [7.568, 8.087, 6.17], [6.368, 3.982, 8.247], [7.666, 4.291, 5.971], [3.371, 0.178, 11.847], [9.73, 7.758, 7.651], [1.839, 7.954, 14.852], [4.166, 2.169, 8.262], [4.568, 8.976, 13.997], [9.373, 4.705, 7.905], [5.349, 7.545, 13.964], [3.07, 1.296, 12.985], [3.702, 4.056, 15.698], [4.89, 8.663, 6.523], [4.82, 2.908, 15.459], [8.588, 2.417, 10.653], [6.164, 7.683, 11.441], [8.411, 7.176, 10.23], [7.038, 10.48, 10.962], [3.679, 10.112, 8.362], [10.27, 10.38, 7.379], [7.492, 0.17, 9.454], [9.988, 9.17, 8.392], [6.169, 7.696, 6.979], [6.127, 0.39, 8.544], [6.809, 7.162, 10.015], [2.982, 5.718, 13.016], [9.416, 6.224, 5.622], [9.2, 7.764, 6.116], [9.797, 3.437, 10.31], [1.975, 4.915, 12.005], [3.25, 8.908, 15.003], [10.305, 8.706, 11.293], [1.264, 8.747, 10.566], [8.571, 9.499, 9.07], [10.389, 3.931, 8.918], [1.415, 6.968, 16.023], [8.387, 1.53, 9.322], [6.323, 5.66, 10.061], [1.893, 7.242, 10.675], [5.649, 9.962, 14.636], [9.216, 4.729, 6.275], [3.746, 9.859, 6.742], [6.428, 7.874, 8.602], [5.076, 3.48, 6.113], [2.205, 9.547, 6.201], [0.645, 10.102, 6.045], [0.906, 2.618, 6.376], [0.977, 9.071, 9.013], [0.717, 1.18, 5.574], [4.321, 5.991, 12.18], [3.995, 2.358, 6.642], [5.842, 6.102, 6.681], [2.51, 2.918, 6.25], [4.596, 0.791, 9.025], [4.262, 0.813, 10.63], [0.59, 2.769, 7.996], [10.373, 3.712, 5.699], [2.047, 9.974, 11.242], [10.183, 8.895, 5.35], [0.623, 8.956, 14.558], [4.186, 9.445, 12.515], [2.247, 7.038, 13.549], [10.019, 5.372, 22.466], [9.998, 9.41, 18.285], [8.04, 5.6, 18.658], [8.57, 3.92, 19.71], [1.27, 1.237, 22.759], [6.519, 9.145, 23.856], [3.015, 3.898, 23.858], [6.519, 10.619, 22.466], [6.936, 1.905, 13.827], [10.077, 2.714, 20.201], [6.519, 2.646, 22.273], [1.275, 1.408, 20.62], [6.514, 9.661, 18.79], [4.767, 2.602, 24.231], [1.269, 2.607, 24.231], [3.564, 4.404, 19.318], [6.709, 2.867, 20.134], [10.019, 3.9, 23.858], [3.02, 10.622, 22.472], [10.046, 7.921, 20.062], [6.516, 3.897, 23.857], [7.957, 4.94, 16.812], [1.269, 7.855, 24.231], [10.022, 9.149, 23.86], [4.724, 10.788, 19.018], [3.019, 2.649, 22.272], [4.93, 10.694, 17.047], [4.769, 1.235, 22.757], [4.767, 6.483, 22.751], [8.343, 10.702, 18.924], [6.522, 7.895, 22.269], [4.839, 6.747, 20.559], [8.265, 2.602, 24.229], [9.963, 9.791, 16.064], [6.494, 7.078, 18.36], [2.849, 2.812, 20.128], [8.27, 7.852, 24.224], [1.268, 6.488, 22.755], [6.518, 8.172, 20.216], [1.265, 5.049, 24.284], [9.828, 6.548, 18.541], [1.091, 3.838, 19.731], [4.766, 9.319, 20.501], [4.768, 5.043, 24.279], [1.247, 10.66, 18.774], [1.274, 6.771, 20.605], [10.025, 2.651, 22.274], [3.02, 9.147, 23.858], [1.126, 9.233, 20.241], [8.272, 1.489, 20.657], [8.124, 10.667, 16.867], [10.003, 1.493, 18.637], [8.267, 5.044, 24.28], [8.148, 6.698, 20.581], [10.021, 10.622, 22.471], [8.39, 9.209, 20.332], [9.569, 3.814, 14.665], [6.518, 5.369, 22.466], [2.95, 8.163, 20.167], [1.251, 10.681, 16.721], [4.77, 7.85, 24.224], [3.018, 7.898, 22.271], [10.03, 7.901, 22.272], [4.804, 1.814, 20.522], [8.268, 6.484, 22.753], [3.166, 7.047, 18.524], [3.016, 5.371, 22.469], [8.269, 1.233, 22.758], [4.771, 10.292, 24.283], [8.268, 10.294, 24.283], [1.271, 10.297, 24.288], [4.756, 5.809, 18.633], [6.523, 9.001, 16.586], [6.699, 5.458, 13.193], [2.963, 1.616, 18.533], [0.367, 2.4, 13.497], [4.768, 3.613, 10.491], [7.54, 2.508, 15.967], [7.232, 3.312, 10.802], [6.726, 1.712, 18.587], [9.134, 1.667, 11.963], [6.243, 4.554, 19.23], [7.851, 10.273, 13.112], [2.318, 3.31, 16.102], [8.511, 8.365, 15.659], [4.15, 5.212, 16.726], [8.776, 6.072, 14.652], [1.486, 5.434, 17.863], [3.257, 1.006, 15.941], [9.609, 0.775, 14.743], [3.042, 9.658, 18.742], [5.253, 3.068, 12.731]]}, "notes_on_the_results": {"known_limit": "Where our DFT code holds a lanthanide's 4f shell in the core, it uses pslibrary's PAW files with an added f projector. That projector was set by agreement with VASP, so a repeat in VASP isn't wholly independent. "}, "run_times": ["melt and quench of 2 cells with the learned potential PET-MAD, 64 runs (164 atoms): 2,032 to 6,404 s each on 4 vCPUs (AMD EPYC, Intel Xeon).", "r²SCAN relaxation in our DFT code, 127 runs (164 atoms): 385 to 2,608 s each on 16 vCPUs (AMD EPYC, Intel Xeon).", "HSE06 single point in our DFT code, 4 runs (164 atoms): 927 to 1,540 s each on 16 vCPUs (AMD EPYC)."]}